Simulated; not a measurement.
{"material": "amorphous SiO₂/largely crystalline HfO₂ with an oxide layer of 75% Gd and 25% Zr", "family": "dipole layers between amorphous silica and largely crystalline hafnia", "design": {"dopant": "Zr", "codopant": "Gd", "share": 75}, "added_cations_1e14_per_cm2": {"Gd": 5.44, "Zr": 1.81}, "method": "Learned potentials made this structure. NEP89 quenched the two films, and PET-MAD relaxed them, and then, with every mass set to 25 u, melted the middle of the stack at 5000 K, held it at 3200 K for 4.5 ps, cooled it to 1400 K in 9 ps and then to 100 K, and relaxed it. r²SCAN in VASP at 420 eV (PAW, Γ point, dipole correction) then relaxed it for up to 12 steps, towards 0.12 eV/Å. Atoms tagged 0 stayed where the potentials put them, and those tagged 2 moved as one body. A threshold shift is the vacuum step of a blank, which is the same stack with a layer of HfO₂, less this stack's. The learned potential is poor for open 4f shells, so it melted Y in place of Gd, and only the DFT relaxation tells the two apart. There Gd is trivalent, with its 4f electrons held in the core, so their levels are left out of the gap. Our DFT code has no PAW file of Eu, Gd or Yb with 4f in the core, so VASP calculated these cells. The undoped ones are our DFT code's.", "check_against_measurements": "This method missed its check: for six elements, differences between mean shifts were 0.32 V off, where 0.25 was allowed and predicting no change gives 0.44. That supports a large change's direction, and not its size. The other quantities are unchecked. Measured with Gd alone, in other stacks: about −0.35 V from a cap of unknown dose, though +0.11 V without the gate's silicon overlayer (Caraveo-Frescas et al., Applied Physics Letters, 2012). No measured shift was compared for Zr.", "limits": "There is no silicon channel, gate metal or fixed charge, and the layer was put at the interface by hand. The potentials have no explicit long-range electrostatics. PET-MAD's energies favour large dipoles more than r²SCAN's do, so it probably exaggerates differences between layers. The slab's free faces can set its gap. The melt's height is fixed by an assumed volume for each oxide, which the added thickness mostly repeats.", "note": "This is one small glass. Its step scatters from glass to glass by 0.6 to 1.2 V, depending on the layer, so only the mean of many is a prediction. A state's shares are of its weight inside VASP's PAW spheres, and another division would give other shares.", "zero_of_the_shifts": "The blank only adds HfO₂ to HfO₂, which should shift nothing, yet its vacuum step lies 0.26 ± 0.05 V from that of the stack with no layer, for an unknown cause. So the zero of these shifts is unsure by about that much, and those from the blank were mostly more negative than the measured ones. This layer's mean shift is negative from the blank and positive from the stack with no layer, so the calculation doesn't show which way it moves a threshold.", "threshold_shift_of_all_cells_V": {"mean": -0.244, "standard_error": 0.07, "cells": 128, "mean_from_the_stack_with_no_layer": 0.021}, "r2SCAN": {"vacuum_step_hafnia_less_silica_eV": -0.777, "slab_gap_eV": 4.312, "highest_filled_state_shares": {"O": 0.94, "Si": 0.0, "Hf": 0.02, "Gd": 0.03, "Zr": 0.0}, "lowest_empty_state_shares": {"O": 0.17, "Si": 0.0, "Hf": 0.59, "Gd": 0.15, "Zr": 0.09}, "threshold_shift_V": -0.019, "largest_force_left_eV_per_angstrom": 0.407, "dopants": {"Gd": {"effective_coordination_number": 5.5, "oxygen_bond_angstrom": 2.294, "share_of_its_oxygens_on_Si": 0.44, "share_of_its_oxygens_on_Hf": 0.72}, "Zr": {"effective_coordination_number": 5.16, "oxygen_bond_angstrom": 2.059, "share_of_its_oxygens_on_Si": 0.3, "share_of_its_oxygens_on_Hf": 0.7}}, "Si_O_Si_bridges": 41, "oxygens_on_one_Si": 14, "O_O_bonds": 0}, "structure_from_the_learned_potentials": {"cell_angstrom": [10.5, 10.5, 29.0], "elements": "O Si O O Si O O O Si O O O Si Si O O Si O O Si Si Si O O O O O O O Si Si O O Si O Si Si O Si O O O O O O O Si O O Si O Si O Si O Si O O O Si O O O Si O O Si Si O O O O O O Hf O O Hf O Hf O Hf O O Hf O O O O O O Hf O O Hf Hf O O Hf O Hf O O O O O O Hf Hf Hf O Hf O Hf Hf O Hf O O O O Hf O O O Hf Hf O O Hf O O O Hf O O Hf O O O Hf O O O O Gd O Zr Gd O O O O O O Gd Gd O Zr Gd O O O Gd O", "tags": "111010011110011110000000011011011100110100001000111110100110100100001011222122221211212122112121111122112111112221121122112212211222121112221221111111111111111111111", "positions_angstrom": [[0.039, 8.293, 13.062], [9.302, 9.042, 12.359], [5.886, 6.072, 9.199], [5.727, 4.44, 7.36], [3.049, 7.208, 11.398], [9.86, 3.636, 5.961], [4.069, 10.345, 7.699], [7.373, 7.677, 10.236], [2.019, 1.152, 10.972], [6.988, 3.916, 9.782], [2.547, 6.59, 14.708], [3.89, 1.062, 5.357], [5.192, 7.603, 6.145], [3.883, 1.809, 13.103], [0.512, 5.057, 10.138], [3.16, 5.744, 9.118], [1.548, 6.066, 9.361], [2.062, 2.992, 5.709], [9.553, 6.292, 6.119], [6.739, 4.906, 8.518], [4.602, 10.347, 6.154], [10.162, 10.208, 6.587], [0.714, 2.523, 7.897], [4.682, 3.587, 5.273], [3.867, 2.398, 7.615], [7.999, 8.165, 12.876], [2.72, 2.238, 11.987], [0.279, 1.008, 5.789], [8.883, 2.261, 9.011], [8.419, 8.563, 9.475], [3.622, 2.554, 5.996], [1.698, 7.272, 10.502], [5.306, 2.042, 12.298], [5.81, 4.554, 16.324], [6.201, 0.14, 6.322], [4.479, 6.776, 8.988], [2.586, 9.717, 13.159], [0.58, 1.555, 10.346], [4.22, 1.172, 8.641], [3.03, 0.931, 9.739], [7.399, 4.626, 5.385], [4.439, 8.884, 5.447], [8.222, 4.952, 7.832], [5.248, 6.187, 5.35], [5.52, 1.457, 9.544], [1.017, 6.368, 7.826], [5.783, 4.693, 5.768], [9.318, 7.638, 8.454], [3.807, 0.242, 13.416], [10.244, 4.79, 11.614], [5.971, 10.102, 11.44], [5.96, 1.112, 11.08], [8.891, 10.415, 13.222], [8.778, 4.847, 6.285], [5.76, 2.948, 16.63], [7.301, 9.563, 6.824], [8.658, 9.953, 6.046], [0.535, 8.001, 16.768], [3.281, 8.34, 12.555], [10.303, 7.266, 7.21], [7.485, 1.755, 11.174], [10.142, 0.188, 8.141], [4.367, 7.405, 7.515], [8.156, 2.938, 10.254], [7.586, 9.566, 8.427], [0.325, 8.695, 6.556], [10.347, 1.604, 8.908], [0.586, 2.57, 6.281], [9.221, 3.471, 11.346], [6.732, 8.081, 6.422], [9.305, 9.274, 10.718], [4.262, 7.7, 10.321], [8.891, 9.76, 21.713], [5.392, 7.037, 21.912], [1.892, 8.511, 23.298], [5.739, 8.054, 18.953], [3.634, 2.115, 23.722], [0.138, 0.675, 22.192], [5.385, 4.508, 21.716], [0.138, 5.924, 22.199], [7.131, 5.59, 20.067], [5.394, 8.51, 23.302], [0.474, 8.653, 19.572], [10.069, 5.935, 15.027], [7.14, 0.673, 22.199], [5.008, 7.48, 16.375], [7.137, 2.113, 23.727], [7.158, 0.065, 19.986], [0.142, 9.806, 23.665], [1.89, 7.036, 21.91], [1.827, 5.906, 18.173], [8.724, 4.353, 19.565], [1.888, 1.787, 21.906], [9.02, 0.42, 17.9], [8.886, 3.26, 23.303], [1.92, 10.118, 19.54], [3.647, 0.547, 20.159], [7.067, 9.642, 16.663], [7.159, 1.177, 17.071], [5.613, 8.77, 14.05], [1.886, 3.259, 23.299], [7.145, 9.806, 23.675], [8.58, 3.888, 14.262], [8.604, 2.787, 17.29], [3.641, 7.367, 23.722], [3.554, 3.364, 18.871], [3.304, 8.94, 18.795], [5.5, 4.272, 19.625], [10.478, 1.868, 17.952], [4.615, 7.01, 14.573], [0.138, 2.112, 23.723], [3.639, 5.924, 22.197], [8.89, 7.037, 21.911], [8.168, 6.153, 13.909], [1.926, 4.529, 19.58], [8.888, 1.79, 21.91], [0.034, 7.059, 18.432], [0.075, 0.638, 20.019], [3.644, 9.809, 23.673], [0.143, 7.364, 23.726], [0.159, 3.312, 19.311], [9.021, 9.757, 19.574], [5.397, 9.758, 21.717], [5.39, 1.786, 21.913], [3.708, 5.648, 20.085], [8.892, 8.51, 23.3], [7.139, 5.922, 22.2], [0.093, 5.72, 20.118], [1.914, 9.401, 14.554], [3.639, 0.673, 22.196], [7.129, 4.555, 23.676], [1.896, 9.758, 21.712], [0.561, 3.096, 16.421], [5.386, 3.261, 23.301], [8.696, 8.011, 18.7], [1.809, 0.93, 17.924], [5.258, 9.863, 19.488], [8.88, 4.51, 21.718], [7.143, 7.363, 23.727], [1.886, 4.508, 21.716], [7.343, 9.437, 14.67], [0.131, 4.555, 23.673], [3.634, 4.558, 23.674], [7.093, 3.118, 19.48], [5.512, 5.264, 17.832], [8.224, 2.028, 13.336], [8.131, 7.7, 15.32], [9.44, 4.277, 16.077], [2.615, 4.575, 13.724], [3.587, 2.66, 14.417], [6.197, 6.277, 13.42], [0.814, 4.348, 12.705], [9.194, 5.869, 12.173], [1.741, 10.348, 11.9], [5.294, 0.723, 17.917], [3.702, 1.996, 17.185], [3.875, 6.992, 18.191], [4.628, 5.011, 15.301], [0.825, 7.653, 14.877], [7.124, 7.351, 17.328], [7.287, 1.087, 15.046], [9.17, 5.464, 17.879], [7.236, 5.262, 15.93], [6.067, 8.004, 11.812], [3.472, 5.869, 12.165]]}, "structure_after_r2SCAN": {"cell_angstrom": [10.5, 10.5, 29.0], "elements": "O Si O O Si O O O Si O O O Si Si O O Si O O Si Si Si O O O O O O O Si Si O O Si O Si Si O Si O O O O O O O Si O O Si O Si O Si O Si O O O Si O O O Si O O Si Si O O O O O O Hf O O Hf O Hf O Hf O O Hf O O O O O O Hf O O Hf Hf O O Hf O Hf O O O O O O Hf Hf Hf O Hf O Hf Hf O Hf O O O O Hf O O O Hf Hf O O Hf O O O Hf O O Hf O O O Hf O O O O Gd O Zr Gd O O O O O O Gd Gd O Zr Gd O O O Gd O", "tags": "111010011110011110000000011011011100110100001000111110100110100100001011222122221211212122112121111122112111112221121122112212211222121112221221111111111111111111111", "positions_angstrom": [[0.215, 8.333, 12.856], [9.487, 9.133, 12.207], [5.914, 6.115, 9.162], [5.727, 4.44, 7.36], [2.988, 7.314, 11.444], [9.86, 3.636, 5.961], [4.069, 10.345, 7.699], [7.44, 7.709, 10.212], [2.008, 1.226, 10.928], [6.945, 3.918, 9.768], [2.652, 6.989, 14.851], [3.89, 1.062, 5.357], [5.192, 7.603, 6.145], [3.795, 2.104, 13.009], [0.654, 5.077, 10.164], [3.184, 5.738, 9.104], [1.599, 6.117, 9.348], [2.062, 2.992, 5.709], [9.553, 6.292, 6.119], [6.739, 4.906, 8.518], [4.602, 10.347, 6.154], [10.162, 10.208, 6.587], [0.714, 2.523, 7.897], [4.682, 3.587, 5.273], [3.867, 2.398, 7.615], [8.115, 8.355, 12.695], [2.576, 2.352, 11.934], [0.279, 1.008, 5.789], [8.853, 2.225, 9.003], [8.465, 8.598, 9.443], [3.622, 2.554, 5.996], [1.724, 7.391, 10.418], [5.146, 2.389, 12.124], [5.929, 4.829, 16.019], [6.201, 0.14, 6.322], [4.479, 6.776, 8.988], [2.72, 9.92, 13.095], [0.528, 1.567, 10.36], [4.22, 1.172, 8.641], [3.008, 0.987, 9.701], [7.399, 4.626, 5.385], [4.439, 8.884, 5.447], [8.222, 4.952, 7.832], [5.248, 6.187, 5.35], [5.535, 1.514, 9.512], [1.017, 6.368, 7.826], [5.783, 4.693, 5.768], [9.318, 7.638, 8.454], [3.874, 0.518, 13.341], [10.315, 4.843, 11.572], [5.945, 10.36, 11.493], [5.934, 1.366, 11.112], [9.21, 10.503, 13.098], [8.778, 4.847, 6.285], [5.999, 3.225, 16.282], [7.301, 9.563, 6.824], [8.658, 9.953, 6.046], [0.496, 8.48, 16.605], [3.425, 8.51, 12.533], [10.303, 7.266, 7.21], [7.499, 1.92, 11.279], [10.142, 0.188, 8.141], [4.367, 7.405, 7.515], [8.146, 2.98, 10.217], [7.586, 9.566, 8.427], [0.325, 8.695, 6.556], [10.347, 1.604, 8.908], [0.586, 2.57, 6.281], [9.249, 3.606, 11.194], [6.732, 8.081, 6.422], [9.406, 9.37, 10.579], [4.254, 7.659, 10.348], [9.021, 10.17, 21.312], [5.521, 7.447, 21.511], [2.022, 8.921, 22.897], [5.785, 8.392, 18.658], [3.763, 2.525, 23.32], [0.268, 1.085, 21.79], [5.514, 4.918, 21.314], [0.268, 6.334, 21.797], [7.258, 5.943, 19.648], [5.524, 8.92, 22.901], [0.588, 9.058, 19.276], [10.515, 6.023, 14.82], [7.269, 1.083, 21.798], [5.202, 7.722, 16.082], [7.267, 2.523, 23.326], [7.289, 0.46, 19.528], [0.271, 10.216, 23.264], [2.019, 7.446, 21.509], [1.85, 6.243, 17.781], [8.746, 4.611, 19.184], [2.018, 2.197, 21.505], [9.227, 0.768, 17.49], [9.015, 3.67, 22.902], [2.055, 10.487, 19.163], [3.779, 0.922, 19.768], [7.247, 9.908, 16.428], [7.34, 1.458, 16.792], [5.824, 8.97, 13.923], [2.016, 3.669, 22.898], [7.274, 10.216, 23.274], [8.632, 4.189, 14.085], [8.754, 3.244, 17.32], [3.771, 7.777, 23.32], [3.664, 3.757, 18.468], [3.414, 9.368, 18.335], [5.532, 4.616, 19.276], [10.651, 2.215, 17.638], [4.67, 7.214, 14.346], [0.268, 2.522, 23.322], [3.769, 6.334, 21.796], [9.02, 7.447, 21.51], [8.188, 6.386, 13.687], [2.031, 4.905, 19.21], [9.018, 2.2, 21.508], [0.095, 7.43, 18.213], [0.213, 1.057, 19.622], [3.773, 10.219, 23.272], [0.272, 7.774, 23.325], [0.349, 3.711, 18.93], [9.16, 10.155, 19.2], [5.526, 10.168, 21.316], [5.519, 2.196, 21.512], [3.806, 6.031, 19.701], [9.022, 8.92, 22.898], [7.268, 6.332, 21.799], [0.26, 6.099, 19.778], [1.955, 9.689, 14.451], [3.768, 1.083, 21.795], [7.259, 4.965, 23.275], [2.025, 10.168, 21.311], [0.594, 3.352, 15.958], [5.515, 3.671, 22.9], [8.787, 8.37, 18.516], [1.949, 1.292, 17.562], [5.373, 10.221, 19.106], [9.01, 4.92, 21.317], [7.273, 7.773, 23.326], [2.016, 4.918, 21.315], [7.568, 9.667, 14.482], [0.261, 4.965, 23.271], [3.764, 4.968, 23.272], [7.094, 3.441, 19.252], [5.651, 5.561, 17.501], [8.953, 2.248, 13.172], [8.445, 7.909, 15.094], [9.479, 4.616, 15.872], [2.16, 4.842, 14.14], [3.48, 2.9, 14.372], [6.278, 6.478, 13.187], [0.675, 4.137, 12.735], [9.339, 6.018, 12.051], [1.828, 10.387, 11.811], [5.452, 1.006, 17.496], [3.845, 2.288, 16.776], [3.894, 7.354, 17.774], [4.682, 5.252, 15.067], [0.862, 7.968, 14.795], [7.247, 7.545, 17.166], [7.709, 1.346, 14.822], [9.214, 5.876, 17.589], [7.34, 5.576, 15.627], [6.077, 8.259, 11.687], [3.149, 6.02, 12.365]]}, "run_times": ["melt and quench of 2 cells with the learned potential PET-MAD, 64 runs (165 atoms): 2,067 to 12,737 s each on 4 vCPUs (AMD EPYC, Intel Xeon).", "r²SCAN relaxation in VASP, 128 runs (165 atoms): 1,001 to 4,158 s each on 16 vCPUs (AMD EPYC, Intel Xeon).", "HSE06 single point in VASP, 4 runs (165 atoms): 1,374 to 1,859 s each on 16 vCPUs (AMD EPYC, Intel Xeon)."]}